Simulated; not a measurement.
{"series": "on α-cristobalite SiO₂(101) with 4.9 single silanols per nm²: first MCl₅ binds at O–H and loses Cl as HCl; and in this step AlEt₃ monomer swaps Et for the grafted group's Cl", "what_changes": "the central atom M", "about": "These values are gathered from the members' own records, and the series may have further members that aren't given here. A pair of members is compared in the methods that have both. The methods disagree on it if two put it in opposite orders, each by more than any stated margin, and it's otherwise too close to tell if one is within that margin. Signs are counted likewise. A percentage is null where the mean size is within the margin. Agreement between methods doesn't show that they're right.", "quantities": [{"quantity": "the barrier from the lowest earlier minimum on the surface to the saddle, in eV", "methods_and_checks": ["Plane-wave PAW DFT on slabs in the DFT code, with no zero-point terms. A learned potential proposed the structures, r²SCAN+rVV10 converged them, and any other method is a single point on those. This sort of step hasn't been checked against measurements. Where 17 of our saddles' energies from the gas were set against experiments, mostly for small molecules on silicon and metals, r²SCAN+rVV10 was off by 0.38 eV on average (70% of their mean size), and too low in 16. On the same structures the error was 0.30 eV (55%) in rev-vdW-DF2, 0.28 eV (51%) in RPBE. RPBE has no dispersion term, so can put a state that dispersion binds, as it does a large adsorbed molecule, far too high. The methods' agreement is therefore also counted without it. A value “on a cluster” is a hybrid's on the slab, corrected to the named method on a cluster that is cut from it, and so isn't independent of that hybrid's."], "members": [{"member": "Mo", "note": "A path with no barrier was found."}, {"member": "Ta", "note": "Its own record lists a doubt.", "r²SCAN+rVV10": 0.42, "HSE06-D3(BJ)": 0.36, "rev-vdW-DF2": 0.38, "RPBE": 0.06}, {"member": "W", "note": "Its own record lists a doubt.", "r²SCAN+rVV10": 0.17, "HSE06-D3(BJ)": 0.14, "rev-vdW-DF2": 0.16, "RPBE": 0.17}], "agreement": {"margin": 0.03, "all methods but RPBE": {"on_each_member's_sign": {"agree": 2, "disagree": 0}, "on_each_pair's_order": {"agree": 1, "disagree": 0}}, "all methods": {"on_each_member's_sign": {"agree": 2, "disagree": 0}, "on_each_pair's_order": {"agree": 0, "disagree": 1}}, "HSE06-D3(BJ) against r²SCAN+rVV10": {"on_each_member's_sign": {"agree": 2, "disagree": 0}, "on_each_pair's_order": {"agree": 1, "disagree": 0}, "mean_difference": -0.045, "mean_absolute_difference_as_percent_of_the_mean_size": 15.3, "mean_absolute_difference_in_changes_between_members_as_percent_of_their_mean_size": 12.0}, "rev-vdW-DF2 against r²SCAN+rVV10": {"on_each_member's_sign": {"agree": 2, "disagree": 0}, "on_each_pair's_order": {"agree": 1, "disagree": 0}, "mean_difference": -0.025, "mean_absolute_difference_as_percent_of_the_mean_size": 8.5, "mean_absolute_difference_in_changes_between_members_as_percent_of_their_mean_size": 12.0}, "RPBE against r²SCAN+rVV10": {"on_each_member's_sign": {"agree": 2, "disagree": 0}, "on_each_pair's_order": {"agree": 0, "disagree": 1}, "mean_difference": -0.18, "mean_absolute_difference_as_percent_of_the_mean_size": 61.0, "mean_absolute_difference_in_changes_between_members_as_percent_of_their_mean_size": 144.0}}}, {"quantity": "the largest rise on the whole way from the reactants to the products, any desorption included, in eV", "methods_and_checks": ["Plane-wave PAW DFT on slabs in the DFT code, with no zero-point terms. A learned potential proposed the structures, r²SCAN+rVV10 converged them, and any other method is a single point on those. This sort of step hasn't been checked against measurements. Where 17 of our saddles' energies from the gas were set against experiments, mostly for small molecules on silicon and metals, r²SCAN+rVV10 was off by 0.38 eV on average (70% of their mean size), and too low in 16. On the same structures the error was 0.30 eV (55%) in rev-vdW-DF2, 0.28 eV (51%) in RPBE. RPBE has no dispersion term, so can put a state that dispersion binds, as it does a large adsorbed molecule, far too high. The methods' agreement is therefore also counted without it. A value “on a cluster” is a hybrid's on the slab, corrected to the named method on a cluster that is cut from it, and so isn't independent of that hybrid's."], "members": [{"member": "Mo", "note": "A path with no barrier was found. The rise from the adsorbed complex is unknown."}, {"member": "Ta", "note": "Its own record lists a doubt.", "r²SCAN+rVV10": 1.46, "HSE06-D3(BJ)": 1.42, "rev-vdW-DF2": 1.24, "RPBE": 0.18, "ωB97M-V on a cluster": 1.48}, {"member": "W", "note": "Its own record lists a doubt.", "r²SCAN+rVV10": 1.3, "HSE06-D3(BJ)": 1.26, "rev-vdW-DF2": 1.04, "RPBE": 0.17, "ωB97M-V on a cluster": 1.33}], "agreement": {"margin": 0.03, "all methods but RPBE and ωB97M-V on a cluster": {"on_each_member's_sign": {"agree": 2, "disagree": 0}, "on_each_pair's_order": {"agree": 1, "disagree": 0}}, "all methods": {"on_each_member's_sign": {"agree": 2, "disagree": 0}, "on_each_pair's_order": {"agree": 0, "disagree": 0, "too_close_to_tell": 1}}, "HSE06-D3(BJ) against r²SCAN+rVV10": {"on_each_member's_sign": {"agree": 2, "disagree": 0}, "on_each_pair's_order": {"agree": 1, "disagree": 0}, "mean_difference": -0.04, "mean_absolute_difference_as_percent_of_the_mean_size": 2.9, "mean_absolute_difference_in_changes_between_members_as_percent_of_their_mean_size": 0.0}, "rev-vdW-DF2 against r²SCAN+rVV10": {"on_each_member's_sign": {"agree": 2, "disagree": 0}, "on_each_pair's_order": {"agree": 1, "disagree": 0}, "mean_difference": -0.24, "mean_absolute_difference_as_percent_of_the_mean_size": 17.4, "mean_absolute_difference_in_changes_between_members_as_percent_of_their_mean_size": 25.0}, "RPBE against r²SCAN+rVV10": {"on_each_member's_sign": {"agree": 2, "disagree": 0}, "on_each_pair's_order": {"agree": 0, "disagree": 0, "too_close_to_tell": 1}, "mean_difference": -1.21, "mean_absolute_difference_as_percent_of_the_mean_size": 87.3, "mean_absolute_difference_in_changes_between_members_as_percent_of_their_mean_size": 93.7}, "ωB97M-V on a cluster against r²SCAN+rVV10": {"on_each_member's_sign": {"agree": 2, "disagree": 0}, "on_each_pair's_order": {"agree": 1, "disagree": 0}, "mean_difference": 0.025, "mean_absolute_difference_as_percent_of_the_mean_size": 1.8, "mean_absolute_difference_in_changes_between_members_as_percent_of_their_mean_size": 6.3}}}, {"quantity": "the saddle's energy from the gas, in eV", "methods_and_checks": ["Plane-wave PAW DFT on slabs in the DFT code, with no zero-point terms. A learned potential proposed the structures, r²SCAN+rVV10 converged them, and any other method is a single point on those. This sort of step hasn't been checked against measurements. Where 17 of our saddles' energies from the gas were set against experiments, mostly for small molecules on silicon and metals, r²SCAN+rVV10 was off by 0.38 eV on average (70% of their mean size), and too low in 16. On the same structures the error was 0.30 eV (55%) in rev-vdW-DF2, 0.28 eV (51%) in RPBE. RPBE has no dispersion term, so can put a state that dispersion binds, as it does a large adsorbed molecule, far too high. The methods' agreement is therefore also counted without it. A value “on a cluster” is a hybrid's on the slab, corrected to the named method on a cluster that is cut from it, and so isn't independent of that hybrid's."], "members": [{"member": "Mo", "note": "A path with no barrier was found."}, {"member": "Ta", "note": "Its own record lists a doubt.", "r²SCAN+rVV10": -0.92, "HSE06-D3(BJ)": -1.04, "rev-vdW-DF2": -0.77, "RPBE": 0.18, "ωB97M-V on a cluster": -0.99}, {"member": "W", "note": "Its own record lists a doubt.", "r²SCAN+rVV10": -1.15, "HSE06-D3(BJ)": -1.22, "rev-vdW-DF2": -0.98, "RPBE": 0.08}], "agreement": {"margin": 0.03, "all methods but RPBE and ωB97M-V on a cluster": {"on_each_member's_sign": {"agree": 2, "disagree": 0}, "on_each_pair's_order": {"agree": 1, "disagree": 0}}, "all methods": {"on_each_member's_sign": {"agree": 0, "disagree": 2}, "on_each_pair's_order": {"agree": 1, "disagree": 0}}, "HSE06-D3(BJ) against r²SCAN+rVV10": {"on_each_member's_sign": {"agree": 2, "disagree": 0}, "on_each_pair's_order": {"agree": 1, "disagree": 0}, "mean_difference": -0.095, "mean_absolute_difference_as_percent_of_the_mean_size": 9.2, "mean_absolute_difference_in_changes_between_members_as_percent_of_their_mean_size": 21.7}, "rev-vdW-DF2 against r²SCAN+rVV10": {"on_each_member's_sign": {"agree": 2, "disagree": 0}, "on_each_pair's_order": {"agree": 1, "disagree": 0}, "mean_difference": 0.16, "mean_absolute_difference_as_percent_of_the_mean_size": 15.5, "mean_absolute_difference_in_changes_between_members_as_percent_of_their_mean_size": 8.7}, "RPBE against r²SCAN+rVV10": {"on_each_member's_sign": {"agree": 0, "disagree": 2}, "on_each_pair's_order": {"agree": 1, "disagree": 0}, "mean_difference": 1.17, "mean_absolute_difference_as_percent_of_the_mean_size": 112.6, "mean_absolute_difference_in_changes_between_members_as_percent_of_their_mean_size": 56.5}}}, {"quantity": "the adsorption energy, in eV", "methods_and_checks": ["Plane-wave PAW DFT on slabs in the DFT code, with no zero-point terms. A learned potential proposed the structures, r²SCAN+rVV10 converged them, and any other method is a single point on those. This sort of step hasn't been checked against measurements. Where 17 of our saddles' energies from the gas were set against experiments, mostly for small molecules on silicon and metals, r²SCAN+rVV10 was off by 0.38 eV on average (70% of their mean size), and too low in 16. On the same structures the error was 0.30 eV (55%) in rev-vdW-DF2, 0.28 eV (51%) in RPBE. RPBE has no dispersion term, so can put a state that dispersion binds, as it does a large adsorbed molecule, far too high. The methods' agreement is therefore also counted without it. A value “on a cluster” is a hybrid's on the slab, corrected to the named method on a cluster that is cut from it, and so isn't independent of that hybrid's."], "members": [{"member": "Mo", "note": "Its own record says why its value may be off, so it's left out here."}, {"member": "Ta", "note": "Its own record lists a doubt.", "r²SCAN+rVV10": -1.34, "HSE06-D3(BJ)": -1.4, "rev-vdW-DF2": -1.15, "RPBE": 0.12}, {"member": "W", "note": "Its own record lists a doubt.", "r²SCAN+rVV10": -1.32, "HSE06-D3(BJ)": -1.35, "rev-vdW-DF2": -1.14, "RPBE": 0.1, "ωB97M-V on a cluster": -1.36}], "agreement": {"margin": 0.03, "all methods but RPBE and ωB97M-V on a cluster": {"on_each_member's_sign": {"agree": 2, "disagree": 0}, "on_each_pair's_order": {"agree": 0, "disagree": 0, "too_close_to_tell": 1}}, "all methods": {"on_each_member's_sign": {"agree": 0, "disagree": 2}, "on_each_pair's_order": {"agree": 0, "disagree": 0, "too_close_to_tell": 1}}, "HSE06-D3(BJ) against r²SCAN+rVV10": {"on_each_member's_sign": {"agree": 2, "disagree": 0}, "on_each_pair's_order": {"agree": 0, "disagree": 0, "too_close_to_tell": 1}, "mean_difference": -0.045, "mean_absolute_difference_as_percent_of_the_mean_size": 3.4, "mean_absolute_difference_in_changes_between_members_as_percent_of_their_mean_size": null}, "rev-vdW-DF2 against r²SCAN+rVV10": {"on_each_member's_sign": {"agree": 2, "disagree": 0}, "on_each_pair's_order": {"agree": 0, "disagree": 0, "too_close_to_tell": 1}, "mean_difference": 0.185, "mean_absolute_difference_as_percent_of_the_mean_size": 13.9, "mean_absolute_difference_in_changes_between_members_as_percent_of_their_mean_size": null}, "RPBE against r²SCAN+rVV10": {"on_each_member's_sign": {"agree": 0, "disagree": 2}, "on_each_pair's_order": {"agree": 0, "disagree": 0, "too_close_to_tell": 1}, "mean_difference": 1.44, "mean_absolute_difference_as_percent_of_the_mean_size": 108.3, "mean_absolute_difference_in_changes_between_members_as_percent_of_their_mean_size": null}}}, {"quantity": "the reaction energy, in eV", "methods_and_checks": ["Plane-wave PAW DFT on slabs in the DFT code, with no zero-point terms. A learned potential proposed the structures, r²SCAN+rVV10 converged them, and any other method is a single point on those. This sort of step hasn't been checked against measurements. Where 17 of our saddles' energies from the gas were set against experiments, mostly for small molecules on silicon and metals, r²SCAN+rVV10 was off by 0.38 eV on average (70% of their mean size), and too low in 16. On the same structures the error was 0.30 eV (55%) in rev-vdW-DF2, 0.28 eV (51%) in RPBE. RPBE has no dispersion term, so can put a state that dispersion binds, as it does a large adsorbed molecule, far too high. The methods' agreement is therefore also counted without it. A value “on a cluster” is a hybrid's on the slab, corrected to the named method on a cluster that is cut from it, and so isn't independent of that hybrid's."], "members": [{"member": "Mo", "note": "Its own record lists a doubt.", "r²SCAN+rVV10": -1.09, "HSE06-D3(BJ)": -1.09, "rev-vdW-DF2": -0.94, "RPBE": -0.73}, {"member": "Ta", "note": "Its own record lists a doubt. In RPBE another of its products lies lower.", "r²SCAN+rVV10": -0.52, "HSE06-D3(BJ)": -0.56, "rev-vdW-DF2": -0.44, "RPBE": -0.44}, {"member": "W", "note": "Its own record lists a doubt. In RPBE another of its products lies lower.", "r²SCAN+rVV10": -0.91, "HSE06-D3(BJ)": -0.94, "rev-vdW-DF2": -0.82, "RPBE": -0.82}], "agreement": {"margin": 0.03, "all methods but RPBE": {"on_each_member's_sign": {"agree": 3, "disagree": 0}, "on_each_pair's_order": {"agree": 3, "disagree": 0}}, "all methods": {"on_each_member's_sign": {"agree": 3, "disagree": 0}, "on_each_pair's_order": {"agree": 2, "disagree": 1}}, "HSE06-D3(BJ) against r²SCAN+rVV10": {"on_each_member's_sign": {"agree": 3, "disagree": 0}, "on_each_pair's_order": {"agree": 3, "disagree": 0}, "mean_difference": -0.0233, "mean_absolute_difference_as_percent_of_the_mean_size": 2.8, "mean_absolute_difference_in_changes_between_members_as_percent_of_their_mean_size": 7.0}, "rev-vdW-DF2 against r²SCAN+rVV10": {"on_each_member's_sign": {"agree": 3, "disagree": 0}, "on_each_pair's_order": {"agree": 3, "disagree": 0}, "mean_difference": 0.107, "mean_absolute_difference_as_percent_of_the_mean_size": 12.7, "mean_absolute_difference_in_changes_between_members_as_percent_of_their_mean_size": 12.3}, "RPBE against r²SCAN+rVV10": {"on_each_member's_sign": {"agree": 3, "disagree": 0}, "on_each_pair's_order": {"agree": 2, "disagree": 1}, "mean_difference": 0.177, "mean_absolute_difference_as_percent_of_the_mean_size": 21.0, "mean_absolute_difference_in_changes_between_members_as_percent_of_their_mean_size": 49.1}}}]}